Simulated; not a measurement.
{"formula": "K4Si23", "space_group": "Pm-3n", "property": "relaxed structure and ground state", "method": {"name": "LAK", "program": "VASP 6.6.1", "in_general": "The crystal is relaxed with density functional theory in VASP, a plane-wave PAW code, using LAK, a meta-GGA functional, with spin. DFT starts from a learned potential's guess (PET-MAD or PET-OMat) where that lies near the starting structure, and from the starting structure too where the guess goes far. A few collinear magnetic orders are tried wherever a moment survives, and the relaxation keeps the starting symmetry unless such an order lowers it. All this is at 0 K, for perfectly ordered crystals, without zero-point energy, spin–orbit coupling, a Hubbard U or long-range dispersion forces. VASP gives the energies, forces and stresses, and our own optimiser moves the atoms and the cell, with the stress corrected for the finite cutoff."}, "structure": {"cell": {"a": 10.307}, "sites": [["K", "2a", 0, 0, 0], ["K", "6c", 0.25, 0, 0.5], ["Si", "6d", 0.25, 0.5, 0], ["Si", "16i", 0.185, 0.185, 0.185], ["Si", "24k", 0, 0.1185, 0.3063]], "relaxed_in": "LAK", "starting_structure": "a calculated one from the Materials Project", "before_relaxation": {"space_group": "Pm-3n", "cell": {"a": 10.285}, "sites": [["K", "2a", 0, 0, 0], ["K", "6c", 0.25, 0, 0.5], ["Si", "6d", 0.25, 0.5, 0], ["Si", "16i", 0.185, 0.185, 0.185], ["Si", "24k", 0, 0.1184, 0.3066]]}}, "values": {"volume_Å3_per_atom": 20.28, "density_g_per_cm3": 2.43, "formation_energy_eV_per_atom": 0.027, "band_gap_eV": 0.0, "magnetic_order": "none"}, "notes_on_the_results": {"notes": ["Relaxed K₄Si₂₃: space group Pm-3n, 54 atoms in the primitive cell, 20.28 Å³ per atom, 2.43 g/cm³", "Neighbours: K1 has 20 Si (8 at 3.30 and 12 at 3.38 Å). K2 has 24 Si at 3.48 to 3.97 Å. Si1 has 4 Si at 2.41 Å and 4 K at 3.64 Å. Si2 has 4 Si (1 at 2.32 and 3 at 2.38 Å) and 4 K (1 at 3.30 and 3 at 3.82 Å) [12 more Si at 3.81 to 3.87 Å]. Si3 has 4 Si (2 at 2.38, 1 at 2.41 and 1 at 2.44 Å) and 4 K (1 at 3.38, 2 at 3.48 and 1 at 3.97 Å) [10 more Si at 3.83 to 3.91 Å].", "Formation energy: 0.027 eV per atom, from bcc K (space group Im-3m) and Si (space group Fd-3m).", "Magnetism: no moments survive from a start with parallel spins. The first, coarse run had moments, which died in the relaxation.", "Band gap (LAK): none, so it is a metal. Its Fermi level lies about 0.7 eV above a gap of about 1.6 eV, with 8 electrons between them for every 54 atoms. The density of states at the Fermi level, averaged over about 0.1 eV, is 0.28 per eV per atom."]}, "run_times": {"this_calculation": ["The learned potential PET-MAD, first guess at the structure, which DFT may not use (54 atoms): 16 s on 4 vCPUs (Intel Xeon).", "VASP, LAK single point (54 atoms, 4 k-points, spin-polarised, light settings): 27 min on 4 vCPUs (Intel Xeon).", "VASP, LAK single point (54 atoms, 54 k-points): 8.5 min on 16 vCPUs (AMD EPYC).", "The learned potential PET-OMat, finite-difference Hessian to precondition DFT's relaxation, 2 runs (54 atoms): 10 to 11 s each on 4 vCPUs (Intel Xeon).", "VASP, LAK relaxation, 2 runs (54 atoms, 3×3×3 k-mesh, spin-polarised, 3 steps): 16 to 24 min each on 16 vCPUs.", "VASP, LAK single point with band energies (54 atoms, 54 k-points, bands at 26 k-points): 20 min on 16 vCPUs (Intel Xeon).", "Together these used 20 vCPU-hours."]}}